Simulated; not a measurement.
{"formula": "SnO", "space_group": "P4/nmm", "property": "shifts of the vibrations at Γ with pressure", "method": {"name": "harmonic modes at Γ, from force constants by displacements in r²SCAN+rVV10, in cells with 2% less and more volume, with the shape and atoms relaxed", "program": "The DFT code, with our own scripts for the modes and their slopes", "known_error": "In our only test on a metal, Sb, the slope was nearly twice the measured one, while in 14 insulators without moments, half of 62 measured slopes, all under 10 cm⁻¹ per GPa, were met within 0.4."}, "notes": ["A Grüneisen parameter is −d ln ν/d ln V, and a slope is that times the frequency over the bulk modulus, both at zero pressure and 0 K.", "In our tests, two codes' Grüneisen parameters differed by up to 0.15 for lines above 170 cm⁻¹, and mostly by up to 0.4 for those from 90 to 150, and none under 90 was compared. For a line near 90 cm⁻¹ that pressure softens fast, they were −5.9 and −4.4.", "The k-points can move a metal's low modes far: in our tests a denser mesh raised one by half in one metal, and made a large imaginary one real in another.", "The values leave out spin–orbit coupling."], "caution": "Some of these results are doubtful; see the notes after them.", "structure": {"origin_choice": 2, "cell": {"a": 3.794, "c": 4.768}, "sites": [["Sn", "2c", 0.25, 0.25, 0.2403], ["O", "2a", 0.75, 0.25, 0]], "relaxed_in": "r²SCAN+rVV10", "starting_structure": "a measured one from the Crystallography Open Database"}, "values": {"highest_mode_slope_cm-1_per_GPa": 9.5, "highest_mode_gruneisen_parameter": 0.66, "least_gruneisen_parameter_of_modes_from_50_cm-1": -0.23, "modes": [{"frequency_cm-1": 117, "symmetry": "Eg", "allowed_in": "Raman", "gruneisen_parameter": 0.7, "slope_cm-1_per_GPa": 2.4, "kinetic_energy_and_motion": "Sn 100%"}, {"frequency_cm-1": 215, "symmetry": "A1g", "allowed_in": "Raman", "gruneisen_parameter": 0.04, "slope_cm-1_per_GPa": 0.3, "kinetic_energy_and_motion": "Sn 100%"}, {"frequency_cm-1": 271, "symmetry": "Eu", "allowed_in": "infrared", "gruneisen_parameter": 0.83, "slope_cm-1_per_GPa": 6.7, "kinetic_energy_and_motion": "O 88%; stretches Sn–O"}, {"frequency_cm-1": 359, "symmetry": "B1g", "allowed_in": "Raman", "gruneisen_parameter": 0.57, "slope_cm-1_per_GPa": 6.1, "kinetic_energy_and_motion": "O 100%"}, {"frequency_cm-1": 382, "symmetry": "A2u", "allowed_in": "infrared", "gruneisen_parameter": -0.23, "slope_cm-1_per_GPa": -2.7, "kinetic_energy_and_motion": "O 88%; stretches Sn–O"}, {"frequency_cm-1": 480, "symmetry": "Eg", "allowed_in": "Raman", "gruneisen_parameter": 0.66, "slope_cm-1_per_GPa": 9.5, "kinetic_energy_and_motion": "O 100%; stretches Sn–O"}], "bulk_modulus_GPa": 33, "percent_change_of_axes_for_1_percent_of_volume": {"a": 0.11, "c": 0.77}}, "measured": ["Measured: bulk modulus 35 GPa (powder, energy-dispersive X-ray diffraction under pressure).", "Measured: bulk modulus 35 GPa."], "ground_state": {"method": "r²SCAN+rVV10", "program": "dft", "energy_above_hull_meV_per_atom": 39, "magnetic_order": "none"}, "notes_on_the_results": {"notes": ["If it's really a metal, free electrons largely hide the infrared lines.", "A separate calculation of its harmonic spectrum, by frozen waves, found no imaginary mode at its own wavevectors.", "The remaining notes are on the crystal's structure and ground state.", "Only estimates put some other structures of this formula higher, so one may still be lower. They rest partly on a stored DFT result in the DFT code's r²SCAN+rVV10, and partly on structures that a learned potential relaxed, and DFT didn't.", "The ground state's bands, in r²SCAN+rVV10, touch or overlap only slightly, and that functional can close a real gap."]}, "run_times": {"this_property": ["r²SCAN+rVV10 relaxation in a fixed cell, 7 runs (4 atoms, 588 k-points): from 8 s (1 step) to 18 s (3 steps) on 4 vCPUs (AMD EPYC), summing to 1.7 min.", "r²SCAN+rVV10 finite-difference Γ-point phonons with their ground state, 3 runs (4 atoms, 2,880 k-points): 41 to 65 s each on 16 vCPUs (AMD EPYC), summing to 2.5 min.", "Together these used 46 vCPU-minutes."]}}